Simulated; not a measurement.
{"formula": "Ba2CaWN4", "space_group": "Fddd", "property": "Seebeck coefficient against doping and temperature", "of": {"carriers": "electrons"}, "method": {"name": "Boltzmann equation at a constant relaxation time, on r²SCAN's bands with spin–orbit coupling", "program": "The DFT code and BoltzTraP2 26.3.1", "known_error": "In our only tests with gaps over 1 eV in r²SCAN, on three oxides and TiCoSb, whose gaps reach 2.2 eV, it fell short of all 14 measured coefficients, typically by a third. Our checks add no k-points between the lines that a note describes, so a value can occasionally be off by several times what they show, above all where many bands cross near an edge, as in a supercell."}, "notes": ["Each mass is that of one parabolic band with as many electrons and the same conductivity or Seebeck coefficient.", "The values without an axis are for grains of all orientations side by side.", "While one sign of carrier conducts, the coefficient depends on how the relaxation time changes with energy, and not on its length. The second set of values has scattering in proportion to the density of states, which in doped crystals missed measurements by more, nearly always falling short, and sometimes had the wrong sign.", "The highest power factor is sought among the dopings of 10¹⁷ to 10²¹ per cm³ that give the coefficient the carriers' own sign, and leave the Fermi level within 0.5 eV of the gap.", "Doping only moves the Fermi level in the static crystal's bands, which is crude at 10²¹ per cm³. Phonon drag and polarons are left out, and whether the crystal can be so doped or so heated isn't calculated.", "The remaining notes are on the crystal's structure and ground state.", "A real form can lie above another if it is made at high pressure or temperature. DFT can also misrank two forms, as r²SCAN puts rutile above anatase, and hcp Co above bcc.", "The gap in r²SCAN is typically 20 to 30% too narrow, by our tests."], "values": {"net_doping_per_cm3": [1e+18, 1e+19, 1e+20, 1e+21], "seebeck_coefficient_microvolt_per_K": {"300 K": [-591, -394, -207, -74], "600 K": [-689, -491, -296, -117], "900 K": [-731, -532, -335, -142]}, "seebeck_coefficient_with_scattering_by_density_of_states_microvolt_per_K": {"300 K": [-526, -329, -146, -27], "600 K": [-622, -425, -231, -74], "900 K": [-680, -482, -287, -112]}, "seebeck_coefficient_by_axis_microvolt_per_K": {"a": {"300 K": [-587, -390, -206, -72], "600 K": [-689, -491, -296, -121], "900 K": [-735, -537, -340, -150]}, "b": {"300 K": [-598, -401, -215, -85], "600 K": [-699, -501, -306, -123], "900 K": [-736, -538, -340, -143]}, "c": {"300 K": [-580, -382, -192, -40], "600 K": [-659, -461, -264, -85], "900 K": [-704, -506, -309, -122]}}, "conductivity_over_relaxation_time_1e18_per_ohm_m_s": {"300 K": [0.026, 0.26, 2.5, 20], "600 K": [0.021, 0.21, 2.1, 18], "900 K": [0.018, 0.18, 1.7, 15]}, "conductivity_over_relaxation_time_by_axis_1e18_per_ohm_m_s": {"a": {"300 K": [0.022, 0.22, 2.1, 17], "600 K": [0.018, 0.18, 1.8, 15], "900 K": [0.015, 0.15, 1.5, 13]}, "b": {"300 K": [0.037, 0.37, 3.7, 34], "600 K": [0.034, 0.34, 3.3, 30], "900 K": [0.029, 0.29, 2.9, 25]}, "c": {"300 K": [0.017, 0.17, 1.6, 9.6], "600 K": [0.012, 0.12, 1.1, 7.6], "900 K": [0.0086, 0.086, 0.83, 6.2]}}, "fermi_level_above_the_conduction_band_bottom_eV": {"300 K": [-0.11, -0.05, 0.02, 0.14], "600 K": [-0.29, -0.17, -0.04, 0.12], "900 K": [-0.49, -0.31, -0.12, 0.09]}, "conductivity_mass_in_electron_masses": {"300 K": [1.1, 1.1, 1.1, 1.4], "600 K": [1.3, 1.3, 1.3, 1.6], "900 K": [1.6, 1.6, 1.6, 1.9]}, "seebeck_mass_in_electron_masses": {"300 K": [2.1, 2.1, 2.2, 2.6], "600 K": [2.3, 2.3, 2.3, 2.2], "900 K": [2.1, 2.1, 2.1, 1.9]}, "highest_power_factor_over_relaxation_time_1e10_W_per_m_K2_s": {"300 K": 13, "600 K": 27, "900 K": 33}, "doping_at_that_power_factor_per_cm3": {"300 K": 4e+20, "600 K": 5e+20, "900 K": 6e+20}, "seebeck_coefficient_at_that_power_factor_microvolt_per_K": {"300 K": -120, "600 K": -165, "900 K": -184}, "gap_of_these_bands_eV": 2.29}, "structure": {"origin_choice": 2, "cell": {"a": 10.842, "b": 11.998, "c": 17.967}, "sites": [["Ba", "16e", 0.3049, 0.125, 0.125], ["Ba", "16g", 0.125, 0.125, 0.5133], ["Ca", "16g", 0.125, 0.125, 0.2859], ["W", "16f", 0.125, 0.3825, 0.125], ["N", "32h", 0.0147, 0.0261, 0.3828], ["N", "32h", 0.1163, 0.2919, 0.2093]], "relaxed_in": "r²SCAN", "starting_structure": "a measured one from the Crystallography Open Database"}, "ground_state": {"method": "r²SCAN", "program": "dft", "energy_above_hull_meV_per_atom": 12, "magnetic_order": "none"}, "notes_on_the_results": {"notes": ["The bands have a gap of 2.29 eV, against a gap of 2.29 eV without spin–orbit coupling.", "Within 0.3 eV of their bottom, the conduction bands have minima at a point near k = (0.83, 0, 0) (2 valleys), at Γ (one valley, 0.01 eV higher), at the zone-boundary point k = (0, 0, 1) (one valley, shared by 2 bands, 0.12 eV higher) and at a point near k = (0.33, 0, 0) (2 valleys, 0.19 eV higher). Here k is in the reciprocal axes of the conventional cell. Valleys with a barrier of under 15 meV between them count as one. Where two bands cross, the interpolation can make the crossing look like a valley.", "The sums count the calculated bands' states within 1.2 eV of the band edges, with BoltzTraP2's limit on the Fermi function's argument (fd._FD_XMAX) set to 60. For the second set, our script finds the mean squared velocity at each energy in bins of 0.005 meV, on up to eight randomly shifted k-meshes.", "BoltzTraP2 interpolated the bands from 321 k-points that symmetry leaves distinct, and misses further points near the edges by about 1 meV. The crystal's lattice planes lie up to 9.0 Å apart, so each k-point near a band edge was put on a line of 12 across the zone, at right angles to those planes. As a check, the sums were repeated with lines of half as many, and with a Fourier series that is smoother from one line to the next, each time with other random shifts. That changes the given tables of Seebeck coefficients and conductivities by 3% or less, with a coefficient's size taken as at least 86 μV/K and at most 500.", "The remaining notes are on the crystal's structure and ground state.", "The crystal lies 12 meV per atom above another structure of this formula, one built by analogy with a form of Ba₂CaMoN₄, in space group Pbca."]}, "run_times": {"this_property": ["r²SCAN+SOC single point with band energies, 3 runs (32 atoms, 3×3×3 k-mesh): from 42 s (bands at 18 k-points) to 2.0 min (bands at 101 k-points) on 16 vCPUs (AMD EPYC), summing to 4.0 min.", "r²SCAN+SOC single point with band energies, 2 runs (32 atoms, 3×3×3 k-mesh): 4.7 min (bands at 91 k-points) and 7.2 min (bands at 90 k-points) on 16 vCPUs (Intel Xeon).", "BoltzTraP2, band interpolation and Boltzmann transport, 3 runs (32 atoms, 23 bands): from 15 s (216 irreducible k-points) to 18 s (321 irreducible k-points) on 4 vCPUs (AMD EPYC), summing to 49 s.", "BoltzTraP2, band interpolation and search for valleys (32 atoms, 23 bands, 146 irreducible k-points): 2 s on 4 vCPUs (AMD EPYC).", "Together these used 4.3 vCPU-hours."]}}